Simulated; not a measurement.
{"formula": "EuGaGe", "space_group": "P6_3/mmc", "property": "relaxed structure and formation energy", "method": {"name": "r²SCAN", "program": "dft", "known_error": "On alloys and other crystals with few anions or none in our tests, it missed measured formation enthalpies by 0.05 eV per atom and volumes by 1.5% on average. Its competing phases and elements may have used one too. Put on one zero, their energies agreed within 0.13 meV per atom in nine of ten, but about one magnetic run in fifty ended in another state."}, "notes": ["A learned potential took the relaxation's first steps, and DFT finished it. No distortion of lower symmetry was looked for, except any that an order of spins or orbitals brings, so the crystal may be unstable against one.", "The hull is built from a list of measured and predicted phases of these elements, in the same method. Most of those were relaxed by a learned potential and then loosely by DFT, which in a few left the potential's cell as it was.", "The states at the Fermi level are averaged over about 0.1 eV.", "A label such as Eu1 counts that element's sites, in the structure's order.", "r²SCAN puts Eu's filled 4f levels too high, which narrows the gap of a compound of divalent Eu or closes it, and its volume can be 5% too small.", "r²SCAN can choose the wrong magnetic order in a metal."], "values": {"formation_energy_eV_per_atom": -0.706, "energy_above_hull_meV_per_atom": 0, "cohesive_energy_eV_per_atom": 3.67, "band_gap_eV": 0.0, "states_at_fermi_level_per_eV_per_atom": 0.53, "unenhanced_sommerfeld_coefficient_mJ_per_K2_per_mol_of_atoms": 1.25, "density_g_per_cm3": 7.04, "volume_Å3_per_atom": 23.14, "magnetic_order": "antiferromagnetic", "kind_of_order_is_decided_in_this_method": true, "net_moment_μB_per_formula_unit": 0.0, "dimensions_of_bonding": 3, "is_polar": false, "nearest_neighbours_Å": {"Ga–Ge": 2.51, "Eu–Ga": 3.08, "Eu–Ge": 3.15}, "neighbours": {"Eu1": "6 Ge at 3.15 Å and 6 Ga at 3.58 Å", "Eu2": "6 Ga at 3.08 Å and 6 Ge at 3.50 Å", "Ga": "3 Ge at 2.51 Å and 6 Eu (3 at 3.08 and 3 at 3.58 Å)", "Ge": "3 Ga at 2.51 Å and 6 Eu (3 at 3.15 and 3 at 3.50 Å)"}, "shortest_distances_of_other_pairs_Å": {"Ga–Ga": 3.79}, "lowest_mixture_of_other_formulas": [{"formula": "Eu2Ga3Ge", "space_group": "P6/mmm", "share_of_atoms": 0.667, "formation_energy_eV_per_atom": -0.685, "structure_is_from": "our own calculations"}, {"formula": "EuGe2", "space_group": "P-3m1", "share_of_atoms": 0.333, "formation_energy_eV_per_atom": -0.608, "structure_is_from": "the Materials Project"}], "energy_above_that_mixture_meV_per_atom": -47}, "measured": ["Measured at 292 K: a = 4.265 Å and c = 18.041 Å (You et al., Inorganic Chemistry, 2007; COD 4339609). The relaxed volume is 2.3% smaller. In the measured cell, the relaxed fractional coordinates put every atom within 0.06 Å of its measured place.", "Measured: volume 23.68 Å³/atom (292 K, diffraction)."], "structure": {"cell": {"a": 4.211, "c": 18.086}, "sites": [["Eu", "2a", 0, 0, 0], ["Eu", "2b", 0, 0, 0.25], ["Ga", "4f", "1/3", "2/3", 0.1451], ["Ge", "4f", "1/3", "2/3", 0.611]], "relaxed_in": "r²SCAN", "before_relaxation": {"source": "a measured one from the Crystallography Open Database", "space_group": "P6_3/mmc", "cell": {"a": 4.265, "c": 18.041}, "sites": [["Eu", "2a", 0, 0, 0], ["Eu", "2b", 0, 0, 0.25], ["Ga", "4f", "1/3", "2/3", 0.1467], ["Ge", "4f", "1/3", "2/3", 0.6142]]}}, "notes_on_the_results": {"notes": ["The formation energy is relative to distorted bcc Eu (antiferromagnetic in r²SCAN), α-Ga and diamond Ge.", "Learned potentials relaxed some other structures of this formula and put them higher, and DFT didn't calculate them, so one may still be lower. The nearest are in space groups P-6m2 and I4_1md, and are estimated to lie about 30 and 35 meV per atom higher.", "The relaxed crystal is itself among the listed phases, one from the Materials Project, and the Materials Project or the COD lists a sample in its space group."]}, "run_times": {"relaxation_and_ground_state": ["r²SCAN single point, 3 runs (12 atoms, spin-polarised): from 19 s (54 k-points) to 26 s (300 k-points, light settings) on 4 vCPUs (AMD EPYC), summing to 69 s.", "r²SCAN single point, 7 runs (spin-polarised): from 15 s (12 atoms, 300 k-points, light settings) to 49 s (24 atoms, 216 k-points) on 16 vCPUs (AMD EPYC), summing to 3.4 min.", "r²SCAN relaxation, 2 runs (spin-polarised): 19 s (12 atoms, 162 k-points, 6 steps) and 85 s (24 atoms, 216 k-points, 5 steps) on 16 vCPUs (AMD EPYC).", "r²SCAN single point with band energies (24 atoms, 216 k-points, bands at 114 k-points, spin-polarised): 1.9 min on 16 vCPUs (AMD EPYC).", "Together these used 1.9 vCPU-hours."]}}